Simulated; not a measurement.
{"layers_of": "NO", "formula": "NO", "series": "Only the coverage changes.", "face": "tetragonal MoSi₂(112)", "about": "Part of a network of reactions for the thermal atomic layer deposition of MoSi2 on itself. The slab was cut from the crystal at rev-vdW-DF2's lattice (a = 3.215, c = 7.867 Å), and is 8.3 Å thick, with its lowest 57% of atoms held and Si outermost. In rev-vdW-DF2 it had the lowest surface energy of 19 endings of 9 low-index faces that aren't polar, each in its smallest cell, at chemical potentials midway between those of the film's equilibria with its two neighbouring solids. In rev-vdW-DF2's tests of this slab with Cl, CO and an adatom, a finer k-mesh than the energies' moved an energy of adsorption by up to 0.02 eV (1.8%), a wider cell (where the site was the same) by 0.03 eV (2.3%), and more held layers by 0.09 eV (7.4%), where the percentages are of those energies' mean size. Its outer atoms shift off their symmetric places, in patterns that lie within 0.02 eV a cell of one another. The film is taken to be this form of the crystal, though it may grow in another, or be amorphous.", "method": "Plane-wave PAW DFT in our DFT code. rev-vdW-DF2 made the structures and vibrations, from starts that learned potentials proposed, and r²SCAN+rVV10, optB88-vdW and RPBE are single points on those structures. optB88-vdW is close kin to rev-vdW-DF2, so their agreement shows little. RPBE has no dispersion, so it binds large fragments too weakly, to the slab and to each other. A star marks what is adsorbed. Energies are electronic, with no zero-point energy unless they say so. PET-MAD ran with D3 dispersion. The slab is Mo24Si60, with its lowest 48 atoms held, in a cell of 1.24 nm² by 25 Å, with a dipole correction. Its k-mesh is 2×2 shifted for structures and 3×3 for energies, which are extrapolated from a Gaussian smearing of 0.2 eV. Each energy had a search for lower electronic states. rev-vdW-DF2's also tested for a magnet, and the other methods have spin only where it found one. Each layer is the lowest that was found with every copy whole and touching the slab, and with no atom of the slab over about 1.8 Å from its site. It has to repeat with the cell, so an order that doesn't fit is missed. Copies may not come within bonding distance, of about 1.25 single bonds, except by metal, Si or B atoms, or as bare P. Nothing here tests a layer against breaking up, or against a compound of the film.", "known_errors": ["Against 9 binding energies of H, O and small molecules on Ru, Rh and Ir, derived from measurements, the mean absolute error was 0.33 eV (29% of the mean size) in rev-vdW-DF2, 0.49 (43%) in r²SCAN+rVV10, 0.33 (29%) in optB88-vdW and 0.29 (25%) in RPBE. In rev-vdW-DF2, all of them were too strong. RPBE's error is mostly that of NH₃ and two alkanes, which it binds too weakly or not at all. In rev-vdW-DF2, 7 differences between them of over 0.2 eV (0.61 on average) were 25% off, and 100% had the right sign. So rev-vdW-DF2 missed our pass mark (0.2 eV and 25%, with differences under 50% off and 85% right in sign). Trends between faces are barely tested. No measured case had a halogen, a precursor or a large ligand, or was on Mo or a compound.", "Against the 7 densest layers seen in vacuum on Ru and Rh, the mean absolute error was 0.10 of a layer (17% of the mean size) in rev-vdW-DF2, 0.14 (23%) in r²SCAN+rVV10, 0.10 (17%) in optB88-vdW and 0.08 (14%) in RPBE. Ours end where one more molecule binds by under 30 kT, partly at assumed temperatures, and Cl's and Br's were 56% and 31% too dense in rev-vdW-DF2, though slow sticking may limit the measured ones. Against 2 measured falls of binding with coverage on Ru, the mean absolute error was 0.18 eV (41% of the mean size) in rev-vdW-DF2, 0.15 (34%) in r²SCAN+rVV10, 0.18 (40%) in optB88-vdW and 0.07 (16%) in RPBE. So rev-vdW-DF2 met our pass mark (20% in the layers, and 0.2 eV and 50% in the falls). No measured case was of a large ligand, or on Mo or a compound.", "For 42 random fragments and faces, a search twice as long from another seed differed by 0.010 eV a copy on average over 216 counts (4% of their mean change with coverage), and 0.24 at worst, where no atom of the slab had moved by over 0.8 Å. Where one had, it was 0.037 eV a copy on average over 69 counts (11% of their mean change with coverage), and 0.23 at worst.", "In 54 random cases with no spin in the narrower cells, VASP's r²SCAN+rVV10 gave the changes in a copy's mean energy with coverage within 0.011 eV of this program's on average (2.4% of their mean size), and 0.05 eV at worst."], "search": "At each count the learned potential PET-MAD began 64 to 96 relaxations, of ordered and random arrangements and of changes to the lowest. Another learned potential also ranked the lowest, with short anneals. DFT relaxed up to 4 of each count, and a lower one may exist.", "reaction": "NO(g) → NO*", "how_to_read": "A further copy's energy is the mean for those added since the row before. Structures have z from the clean slab's highest atom. Only the last listed copy vibrates, with everything else still, and it needn't be a typical one.", "clean_face_in_rev-vdW-DF2": {"sides_Å": [[12.86, 0.0], [-3.22, 9.64]], "repeats_of_its_smallest_cell": 6, "work_function_eV": 4.58, "highest_atoms_Å": "Si 4.80 4.79 -1.60; Si 8.02 1.57 -1.60; Si 11.23 4.79 -1.60; Si 1.59 1.57 -1.60; Si 1.59 8.00 -1.60; Si 8.01 8.00 -1.60; Mo 7.24 4.02 -1.16; Mo 10.45 0.81 -1.16; Mo 0.81 4.02 -1.16; Mo 4.02 0.81 -1.16; Mo 4.02 7.24 -1.16; Mo -2.41 7.24 -1.16; Si 6.43 6.37 -0.47; Si 9.65 3.15 -0.47; Si 0.00 6.37 -0.47; Si 3.22 3.15 -0.47; Si 3.21 9.58 -0.47; Si 9.64 9.58 -0.47; Si 5.81 2.31 0.00; Si 5.81 8.74 0.00; Si -0.62 2.31 0.00; Si -0.62 8.74 0.00; Si 2.60 5.52 0.00; Si 9.03 5.52 0.00"}, "layers": [{"copies": 1, "per_nm²": 0.8, "each_further_copy_eV": {"rev-vdW-DF2": -2.53, "r²SCAN+rVV10": -2.55, "optB88-vdW": -2.59, "RPBE": -1.74, "range": "0.85 eV, 36% of their mean size (0.06 eV without RPBE)", "signs": "agree"}, "in_rev-vdW-DF2": {"copies_by_their_bonds": {"N to 2 Si; O to 1 Si": 1}, "bonds_to_the_slab_Å": {"N–Si": "1.76 to 1.83", "O–Si": "1.74"}, "mean_bader_charge_e": -2.24, "work_function_eV": 4.79, "largest_move_of_a_slab_atom_Å": 0.5, "the_last_copy's_wavenumbers_cm-1": "200 308 431 497 665 742", "structure_Å": "N 0.27 0.72 0.95; O 1.65 0.46 1.33"}}, {"copies": 4, "per_nm²": 3.2, "mean_of_all_copies_eV": {"rev-vdW-DF2": -2.66, "r²SCAN+rVV10": -2.69, "optB88-vdW": -2.73, "RPBE": -1.85}, "in_rev-vdW-DF2": {"copies_by_their_bonds": {"N to 2 Si; O to 1 Si": 3, "N to 1 Mo and 1 Si; O to 1 Si": 1}, "bonds_to_the_slab_Å": {"N–Mo": "2.04", "N–Si": "1.75 to 1.79", "O–Si": "1.71 to 1.73"}, "to_the_nearest_other_copy_Å": "2.73 to 2.96", "mean_bader_charge_e": -2.16, "work_function_eV": 5.57, "largest_move_of_a_slab_atom_Å": 1.34, "the_last_copy_is_bonded": "N to 2 Si; O to 1 Si", "the_last_copy's_wavenumbers_cm-1": "222 314 407 552 717 762", "structure_Å": "N 0.51 0.71 0.92; O 1.80 0.31 1.42; N 10.40 2.17 0.38; O 11.34 2.49 1.38; N 0.25 7.57 0.92; O 1.54 7.93 1.48; N 6.54 0.61 1.00; O 7.92 0.35 1.40"}}, {"copies": 6, "per_nm²": 4.8, "mean_of_all_copies_eV": {"rev-vdW-DF2": -2.67, "r²SCAN+rVV10": -2.71, "optB88-vdW": -2.77, "RPBE": -1.87}, "in_rev-vdW-DF2": {"copies_by_their_bonds": {"N to 2 Si; O to 1 Si": 5, "N to 1 Mo and 1 Si; O to 1 Si": 1}, "bonds_to_the_slab_Å": {"N–Mo": "1.98", "N–Si": "1.76 to 1.81", "O–Si": "1.68 to 1.74"}, "to_the_nearest_other_copy_Å": "2.68 to 3.02", "mean_bader_charge_e": -2.21, "work_function_eV": 5.91, "largest_move_of_a_slab_atom_Å": 1.36, "the_last_copy_is_bonded": "N to 2 Si; O to 1 Si", "the_last_copy's_wavenumbers_cm-1": "240 302 370 591 611 722", "structure_Å": "N 0.18 1.17 0.91; O 1.49 1.49 1.47; N 6.41 0.61 1.03; O 7.83 0.52 1.32; N 0.27 7.47 0.95; O 1.55 7.83 1.46; N 7.32 5.36 0.37; O 8.24 5.62 1.42; N 3.54 3.63 0.89; O 4.93 3.28 1.24; N 10.63 3.35 0.95; O 10.76 4.72 1.56"}}, {"copies": 8, "per_nm²": 6.5, "mean_of_all_copies_eV": {"rev-vdW-DF2": -2.62, "r²SCAN+rVV10": -2.67, "optB88-vdW": -2.7, "RPBE": -1.77}, "in_rev-vdW-DF2": {"copies_by_their_bonds": {"N to 2 Si; O to 1 Si": 5, "N to 1 Mo and 1 Si; O to 1 Si": 2, "N to 1 Mo and 2 Si; O to 1 Si": 1}, "bonds_to_the_slab_Å": {"N–Mo": "1.99 to 2.26", "N–Si": "1.72 to 1.84", "O–Si": "1.69 to 1.73"}, "to_the_nearest_other_copy_Å": "2.64 to 2.94", "mean_bader_charge_e": -2.15, "work_function_eV": 6.05, "largest_move_of_a_slab_atom_Å": 1.3, "the_last_copy_is_bonded": "N to 1 Mo and 2 Si; O to 1 Si", "the_last_copy's_wavenumbers_cm-1": "221 370 411 579 670 781", "structure_Å": "N 4.31 2.13 0.32; O 5.17 2.39 1.40; N 0.10 7.11 0.93; O 1.44 6.84 1.46; N 6.63 7.18 0.95; O 7.95 6.99 1.49; N 7.10 0.63 0.92; O 8.41 0.17 1.28; N 9.80 4.72 1.14; O 11.09 5.14 1.61; N 0.74 0.68 0.87; O 2.07 0.20 1.14; N 10.64 2.13 0.28; O 11.59 2.35 1.31; N 2.17 4.12 0.57; O 1.53 3.32 1.66"}}, {"copies": 10, "per_nm²": 8.1, "mean_of_all_copies_eV": {"rev-vdW-DF2": -2.45, "r²SCAN+rVV10": -2.48, "optB88-vdW": -2.54, "RPBE": -1.57}, "in_rev-vdW-DF2": {"copies_by_their_bonds": {"N to 2 Si; O to 1 Si": 4, "N to 1 Mo and 1 Si; O to 1 Si": 2, "N to 1 Mo and 2 Si; O to 1 Si": 2, "N to 1 Mo and 3 Si; O to 1 Si": 2}, "bonds_to_the_slab_Å": {"N–Mo": "2.04 to 2.40", "N–Si": "1.75 to 2.13", "O–Si": "1.69 to 1.73"}, "to_the_nearest_other_copy_Å": "2.55 to 2.63", "mean_bader_charge_e": -2.15, "work_function_eV": 6.22, "largest_move_of_a_slab_atom_Å": 1.24, "the_last_copy_is_bonded": "N to 2 Si; O to 1 Si", "the_last_copy's_wavenumbers_cm-1": "178 269 408 578 732 911", "structure_Å": "N 7.50 5.46 0.30; O 8.44 5.67 1.36; N 1.07 5.46 0.30; O 2.01 5.67 1.36; N 5.24 7.48 0.48; O 4.73 6.62 1.60; N -1.19 7.48 0.48; O -1.70 6.62 1.60; N 1.12 8.58 0.54; O 0.42 9.10 1.82; N 7.54 8.58 0.54; O 6.85 9.10 1.82; N 0.69 0.12 1.16; O 0.37 1.47 1.53; N 7.12 0.12 1.16; O 6.80 1.47 1.53; N 3.92 3.93 0.89; O 5.21 3.47 1.27; N 10.34 3.93 0.89; O 11.63 3.47 1.28"}}, {"copies": 12, "per_nm²": 9.7, "mean_of_all_copies_eV": {"rev-vdW-DF2": -2.53, "r²SCAN+rVV10": -2.6, "optB88-vdW": -2.6, "RPBE": -1.6}, "in_rev-vdW-DF2": {"copies_by_their_bonds": {"N to 1 Mo and 3 Si; O to 1 Si": 4, "N to 1 Mo and 1 Si; O to 1 Si": 2, "N to 2 Si; O to 1 Si": 2, "N to 3 Si; O to 1 Si": 2, "N to 1 Mo and 2 Si; O to 1 Mo and 1 Si": 2}, "bonds_to_the_slab_Å": {"N–Mo": "2.04 to 2.32", "N–Si": "1.75 to 2.30", "O–Mo": "2.17", "O–Si": "1.68 to 1.75"}, "to_the_nearest_other_copy_Å": "2.51 to 2.85", "mean_bader_charge_e": -2.19, "work_function_eV": 5.95, "largest_move_of_a_slab_atom_Å": 1.26, "the_last_copy_is_bonded": "N to 1 Mo and 2 Si; O to 1 Mo and 1 Si", "the_last_copy's_wavenumbers_cm-1": "337 373 526 570 657 742", "structure_Å": "N 7.42 5.46 0.28; O 8.31 5.56 1.42; N 0.99 5.46 0.28; O 1.88 5.56 1.42; N 5.14 7.34 0.67; O 4.55 6.52 1.79; N -1.29 7.34 0.67; O -1.88 6.52 1.79; N 0.88 8.60 0.51; O 0.18 9.12 1.74; N 7.30 8.60 0.51; O 6.61 9.12 1.74; N 0.33 -0.01 1.55; O 0.25 1.45 1.66; N 6.76 -0.01 1.55; O 6.68 1.45 1.66; N 4.15 4.19 0.34; O 4.98 3.39 1.22; N 10.58 4.19 0.34; O 11.40 3.39 1.22; N 2.22 0.76 -0.27; O 3.07 1.73 0.50; N 8.65 0.76 -0.27; O 9.50 1.73 0.50"}}, {"copies": 13, "per_nm²": 10.5, "mean_of_all_copies_eV": {"rev-vdW-DF2": -2.2, "r²SCAN+rVV10": -2.29, "optB88-vdW": -2.29, "RPBE": -1.27}, "in_rev-vdW-DF2": {"copies_by_their_bonds": {"N to 2 Si; O to 1 Si": 4, "N to 1 Mo and 2 Si; O to 1 Si": 3, "N to 1 Mo and 2 Si; O to 1 Mo and 1 Si": 2, "N to 1 Mo and 1 Si; O to 1 Si": 1, "N to 3 Si; O to 1 Si": 1, "N to 2 Si; O to 1 Mo and 1 Si": 1, "N to 1 Mo and 3 Si; O to 1 Si": 1}, "bonds_to_the_slab_Å": {"N–Mo": "1.97 to 2.32", "N–Si": "1.70 to 2.11", "O–Mo": "2.11 to 2.22", "O–Si": "1.67 to 1.82"}, "to_the_nearest_other_copy_Å": "2.24 to 2.78", "copies_under_a_slab_atom": 1, "mean_bader_charge_e": -2.19, "work_function_eV": 6.09, "largest_move_of_a_slab_atom_Å": 1.61, "the_last_copy_is_bonded": "N to 1 Mo and 2 Si; O to 1 Mo and 1 Si", "the_last_copy's_wavenumbers_cm-1": "361 405 554 590 708 818", "structure_Å": "N 4.35 2.27 0.49; O 4.71 1.79 1.91; N 10.11 2.14 0.40; O 11.19 2.23 1.35; N 7.19 0.43 0.88; O 8.41 -0.17 1.50; N 0.98 1.16 0.38; O 1.89 0.71 1.43; N -0.21 6.91 1.60; O 1.21 6.67 1.78; N 6.56 6.94 1.39; O 7.99 6.98 1.35; N 9.54 4.71 1.33; O 10.88 4.91 1.76; N 3.44 5.08 0.97; O 4.46 6.03 0.64; N 7.06 3.17 1.03; O 6.42 4.20 1.88; N 1.65 3.74 0.81; O 0.84 3.24 1.96; N -2.29 8.23 0.37; O -2.42 8.04 1.90; N 1.59 8.42 -0.12; O 0.51 9.20 0.55; N 10.51 -0.94 -0.38; O 11.44 -0.17 0.43"}}], "denser_layers": "The search stopped once further copies bound over 3.5 eV more weakly than a lone one on PET-MAD. Beyond 12 in the cell further copies are unbound against NO(g) in every method, so those rows are forced packings. A real layer may saturate well before that, or take up more by rebuilding the face further.", "unevenness": "In rev-vdW-DF2 these counts lie above patches of a thinner and a denser layer: 10 (1.19 eV a cell). Either the copies gather into islands, or the denser layer rebuilds the face, or the cell or the search missed a lower arrangement.", "lower_structures": ["In rev-vdW-DF2, with 8 in the cell, a start in which a copy broke up ended 1.35 eV a cell lower, so that layer is at best metastable.", "In rev-vdW-DF2, with 10 in the cell, a start in which a copy broke up ended 5.06 eV a cell lower, so that layer is at best metastable.", "In rev-vdW-DF2, with 13 in the cell, a start in which two copies came within bonding distance ended 3.82 eV a cell lower, so that layer is at best metastable."], "doubts": ["Some of these results are doubtful; see the notes after them."], "notes_on_the_results": {"doubts": ["With 4, 6, 8, 10, 12, 13 in the cell, atoms of the slab move by up to 1.6 Å, which the listed structures don't show. So those energies include a lifting of atoms or a rebuilding of the face, which wasn't searched for itself. They can lie several eV a cell above the lowest, so no further copy's energy is listed between such a row and the next."]}, "run_times": ["a search for a fragment's layers with the learned potential PET-MAD (116 atoms): 3,413 s on 16 vCPUs (AMD EPYC).", "anneals by molecular dynamics, and relaxations with a learned potential, and not DFT, 7 runs (86 to 110 atoms): 101 to 144 s each on one shared H100.", "relaxations with a learned potential, and not DFT, 7 runs (86 to 110 atoms): 1 to 4 s each on one shared H100.", "rev-vdW-DF2 relaxation of a slab in our DFT code, 27 runs (84 to 110 atoms): 23 to 295 s each on 16 vCPUs (AMD EPYC).", "rev-vdW-DF2 single point on a slab in our DFT code, with a search for lower electronic states, 9 runs (84 to 110 atoms): 16 to 394 s each on 16 vCPUs (AMD EPYC).", "r²SCAN+rVV10 single point on a slab in our DFT code, with a search for lower electronic states, 8 runs (84 to 110 atoms): 92 to 243 s each on 16 vCPUs (AMD EPYC).", "optB88-vdW single point on a slab in our DFT code, with a search for lower electronic states, 8 runs (84 to 110 atoms): 29 to 62 s each on 16 vCPUs (AMD EPYC).", "RPBE single point on a slab in our DFT code, with a search for lower electronic states, 8 runs (84 to 110 atoms): 39 to 68 s each on 16 vCPUs (AMD EPYC).", "rev-vdW-DF2 force constants of an adsorbate by finite differences in our DFT code, 7 runs (86 to 110 atoms): 164 to 404 s each on 16 vCPUs (AMD EPYC)."]}